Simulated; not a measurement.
{"property": "capture of carriers at a defect's level", "host": "orthorhombic Si₂N₂O", "formula": "Si2N2O", "space_group": "Cmc2_1", "defect": "Sb on a site of Si", "symbol": "Sb_Si", "level": "(-2/-3)", "method": "Every value is calculated by DFT, and not measured, in our plane-wave PAW DFT code. Each is under its method's name: the screened hybrid HSE06; DD-r²SCAN, which is r²SCAN with a share of 1/ε∞ = 0.311 of unscreened exact exchange; the middle-range hybrid HISS; or plain r²SCAN, whose gap is too narrow. The cell has 160 sites, on r²SCAN's lattice, with one mean-value k-point and smooth cutoffs centred on 510 eV (HSE06 and HISS) and 540 eV (DD-r²SCAN and r²SCAN). Each charge's start came from a search of many sites, shapes and spins in r²SCAN and HSE06. HSE06 relaxed those starts. To find two states that a downhill path joins, one charge's structure is then given the other charge and relaxed. Each method relaxed both states at those spins, and followed each along the line through the minima, with closed shells kept unpolarised. Lower electronic states were searched for at both minima's structures, and not at the other points. The points take a looser SCF tolerance than the default, which moved a test's energy by under 0.2 meV. Where the carrier leaves its orbital on the defect, the difference of the two curves is extended as a straight line. Levels have Kumagai and Oba's correction (Phys. Rev. B 89, 195205), and count from that method's own band edges. The ions beyond the cell are added, as a second vibration that a point charge displaces, to the relaxation energies, Huang–Rhys factors, light, barriers and cross-sections. Cross-sections follow Alkauskas, Yan and Van de Walle (Phys. Rev. B 90, 075202), on each method's anharmonic curves. All take HSE06's electron–phonon coupling with the bands within 26 meV of the edge, uncorrected for the cell's charge, and a point charge's Sommerfeld factor at HSE06's harmonic mean mass. That analysis is by our own code. There is no spin–orbit coupling, dispersion term, vibrational entropy or narrowing of the gap by vibrations.", "lab_check": {"result": "This kind missed most of the marks that were set before it was compared with measurements. Only its levels passed. The figures are HSE06's, mostly for Si, Ge and GaN, and no gate oxide or silicon nitride was checked.", "levels": "Passed in HSE06 and DD-r²SCAN, and missed in the other two. 55 of 57 were found, and missed by 0.13 eV on average (10% of the gap), and by up to 0.67. DD-r²SCAN's missed by 0.13, HISS's by 0.18 and r²SCAN's by 0.28. Differences within a host missed by 0.14 eV, which is 90% of their mean size, though those over 0.2 eV had the right sign in 93% of pairs. The only three in oxides (Ga₂O₃ and ZnO) were all about 0.4 eV too shallow (34 to 71% of their depth). HSE06's gaps of GaN and AlN are 8% too narrow, and the other hybrids' 5 to 16% too wide. Oxides' gaps may be further off.", "relaxation_energies": "Missed. 20 were too large by 0.17 eV on average (53% of the measured mean), as an offset and not a factor, and the other hybrids' were larger still. In GaN about 0.07 eV of that comes from how the measured ones are defined. Changes within a host were good to 28%, and those over 0.1 eV had the right sign in 96% of pairs. Ten phonon energies were 37% too low, largely as they leave out the ions beyond the cell.", "light": "Missed. All 16 energies were too low, by 0.45 eV on average (17%; DD-r²SCAN's missed by 12% and HISS's by 11%) and by up to 1.3 in ZnO, though changes over 0.2 eV within a host all had the right sign. Ten widths in GaN were within 11% on average, but their order was unreliable.", "cross_sections": "Missed badly. 30 of 44 got a value. The 16 that release under three times their relaxation energy were off by a median factor of 10, and by up to 10⁵. The other 14 were off by a median factor of about 6,000, and by up to 10¹⁰ or more, nearly all too low, as were all 7 at attractive centres.", "barriers": "Missed. The cross-sections' own had a value for only 11, which missed by 0.02 eV on average, or as much as their size. Of the 16 classical barriers on the curves, 8 were under 0.1 eV, and the rest were 0.12 to 2.3 eV. So a high barrier or a small cross-section here doesn't show that the real capture is slow."}, "known_error": "A random sample, of 69 levels of 25 defects, was repeated in HSE06 in a cell about twice as large, at one k-point. In gaps over 2 eV the levels moved by 0.3% of the gap on average, the relaxation energies by 1.5% of their mean and the barriers by 5% of theirs. In narrower gaps those were 1.3%, 7% and 27%, the last mostly in a few cases. Cross-sections typically moved under twofold, but at worst by over 10⁵ (in Ge). By the later, fuller set of those repeats, about one in nine distances between the minima, and one in seven Huang–Rhys factors, moved by 10% or more. Searching 26 crossings in all coordinates changed their barriers by about 20% of their mean, and lowered 5 by over 0.1 eV. In a small cell, VASP's HSE06 repeated 172 sums of the two relaxation energies to 0.3% of their mean in the wider gaps, and to 0.5% in the narrower. In one more it ended in another electronic state, and was 55% higher. A barrier that rests on an extended curve is rough. Searching 47 defects again, with three times the random moves, found a state that was over 0.1 eV lower at 5 of their 154 stable charges (3%), all in oxides.", "definitions": "Q is the mass-weighted distance along the straight line from the higher charge's minimum (x = 0) to the lower's (x = 1). A charge's relaxation energy is its energy at the other's structure above its own minimum. Its phonon energy is from the cell's curvature along Q about that minimum, and its Huang–Rhys factor counts the phonons in its relaxation. A barrier on the curves is the least classical energy at which the two states meet, with the carrier at its band's edge. Tunnelling or a crossing off the line can make a real activation energy far lower, and a repulsive centre's field adds to it. Marcus's is (released − λ)²/4λ, for the mean relaxation energy λ, where the two are within twofold. A capture is inverted if it releases more than the final charge's relaxation energy. Light's energies are vertical ones, between the level and that band's edge. They're given where they lie in the gap and both charges keep the carrier on the defect, and don't show that it glows. A width is at half height, for a Gaussian. It takes one vibration along the line for all those in the cell, and so is narrower than they would give wherever soft and stiff ones both take part. A cross-section is for direct capture by many phonons alone, into one final structure, and is the coefficient over √(3kT/m), with the density-of-states mass. It leaves out capture through excited or hydrogen-like states, other vibrations, Auger capture and light, so a real one can be far larger. The carrier is taken to be in its band, though many oxides trap holes by themselves. A host's atom between the sites, with an empty site beside it, has sometimes just swung aside by about 1 Å, with its bonds whole. A small v is a vacancy.", "notes_with_values_in_HSE06_unless_they_name_another_method": ["Some of these results are doubtful; see the notes after them."], "band_gap_eV": {"HSE06": 6.6, "DD-r²SCAN": 8.05, "HISS": 7.43, "r²SCAN": 5.63}, "level_above_valence_band_eV": {"HSE06": 5.21, "DD-r²SCAN": 6.22, "HISS": 5.81, "r²SCAN": 4.57}, "distance_between_the_minima_u½Å": {"HSE06": 3.1, "DD-r²SCAN": 3.18, "HISS": 3.2, "r²SCAN": 3.05}, "longest_move_of_an_atom_Å": {"HSE06": 0.48, "DD-r²SCAN": 0.49, "HISS": 0.5, "r²SCAN": 0.46}, "part_of_each_relaxation_energy_from_ions_beyond_the_cell_eV": 0.24, "states": [{"charge": -2, "net_spin_μB": 1, "structure_in_HSE06": "One O lies between the sites, with 2 Si at 1.83 Å, 1 Sb at 2.18 Å and 1 O at 2.27 Å. One Sb lies 0.67 Å from a 4-fold site of Si, with 3 N at 2.09 to 2.19 Å, 1 O at 2.18 Å and 1 Si at 2.57 Å. Those two atoms are 2.18 Å apart.", "relaxation_energy_eV": {"HSE06": 1.25, "DD-r²SCAN": 1.35, "HISS": 1.37, "r²SCAN": 1.19}, "phonon_energy_meV": {"HSE06": 34, "DD-r²SCAN": 35, "HISS": 35, "r²SCAN": 33}, "Huang_Rhys_factor": {"HSE06": 32.0, "DD-r²SCAN": 34.0, "HISS": 34.0, "r²SCAN": 31.0}}, {"charge": -3, "net_spin_μB": 0, "structure_in_HSE06": "One O lies between the sites, with 2 Si at 1.78 to 1.81 Å, 1 Sb at 2.21 Å and 1 O at 2.25 Å. One Sb lies about midway between a 4-fold site of Si and a 2-fold site of O, both empty, with 3 N at 2.16 to 2.63 Å, 1 O at 2.21 Å and 1 Si at 2.50 Å. Those two atoms are 2.21 Å apart.", "relaxation_energy_eV": {"HSE06": 1.28, "DD-r²SCAN": 1.38, "HISS": 1.4, "r²SCAN": 1.24}, "phonon_energy_meV": {"HSE06": 30, "DD-r²SCAN": 30, "HISS": 31, "r²SCAN": 30}, "Huang_Rhys_factor": {"HSE06": 37.0, "DD-r²SCAN": 39.0, "HISS": 40.0, "r²SCAN": 35.0}}], "electron_capture": {"reaction": "Sb_Si(-2) + e⁻ → Sb_Si(-3)", "centre": "repulsive", "energy_released_eV": {"HSE06": 1.39, "DD-r²SCAN": 1.83, "HISS": 1.62, "r²SCAN": 1.05}, "barrier_on_the_curves_eV": {"HSE06": 0.0, "DD-r²SCAN": 0.05, "HISS": 0.01, "r²SCAN": 0.01}, "Marcus's_barrier_eV": {"HSE06": 0.0, "DD-r²SCAN": 0.04, "HISS": 0.01, "r²SCAN": 0.01}, "emitted_light_eV": {"HSE06": 0.1, "DD-r²SCAN": 0.45, "HISS": 0.23}, "absorbed_light_that_frees_the_carrier_eV": {"HSE06": 2.64, "DD-r²SCAN": 3.18, "HISS": 3.0, "r²SCAN": 2.24}, "doubts_on_the_cross_section": "A point charge overstates the repulsion of so heavy or weakly screened a carrier.", "direct_multiphonon_cross_section_at_300_K_cm²": {"HSE06": 7.9e-21, "DD-r²SCAN": 2.9e-21, "HISS": 6.5e-21, "r²SCAN": 6.2e-21}, "its_range_among_the_hybrids_in_decades": 0.4, "in_HSE06": {"coupling_eV_per_u½Å": 0.027, "coupling_taken_at": "Sb_Si(-3)", "Sommerfeld_factor_at_300_K": 8.3e-07, "coefficient_at_300_K_cm³_per_s": 1.4e-13, "cross_section_cm²": {"150 K": 1.3e-22, "450 K": 5.2e-20}, "its_activation_energy_near_300_K_eV": 0.13}}, "hole_capture": {"reaction": "Sb_Si(-3) + h⁺ → Sb_Si(-2)", "centre": "attractive", "energy_released_eV": {"HSE06": 5.21, "DD-r²SCAN": 6.22, "HISS": 5.81, "r²SCAN": 4.57}, "barrier_rests_on_an_extended_curve_in": "r²SCAN", "barrier_on_the_curves_eV": {"HSE06": "over 2.5", "DD-r²SCAN": "over 2.5", "HISS": "over 2.5", "r²SCAN": "over 2.5"}, "Marcus's_barrier_eV": {"HSE06": "over 2.5", "DD-r²SCAN": "over 2.5", "HISS": "over 2.5", "r²SCAN": 2.32}, "emitted_light_eV": {"HSE06": 3.96, "DD-r²SCAN": 4.87, "HISS": 4.43, "r²SCAN": 3.38}, "its_width_at_0_K_eV": {"HSE06": 0.56, "DD-r²SCAN": 0.57, "HISS": 0.57, "r²SCAN": 0.55}, "absorbed_light_that_frees_the_carrier_eV": {"HSE06": 6.49, "DD-r²SCAN": 7.59, "HISS": 7.2}, "doubts_on_the_cross_section": "In HSE06 the capture releases over three times its relaxation energy, where one vibration gives far too little, and other routes usually take over. An attractive centre often captures much faster through its hydrogen-like states.", "direct_multiphonon_cross_section_at_300_K_cm²": {"HSE06": "under 1e-24", "DD-r²SCAN": "under 1e-24", "HISS": "under 1e-24", "r²SCAN": "under 1e-24"}, "in_HSE06": {"coupling_eV_per_u½Å": 0.026, "coupling_taken_at": "Sb_Si(-2)", "Sommerfeld_factor_at_300_K": 120.0}}, "agreement_between_methods": {"the_level_lies": {"in the gap's upper half": "HSE06, DD-r²SCAN, HISS and r²SCAN"}, "the_lower_barrier_on_the_curves_is": {"the electron's": "HSE06, DD-r²SCAN, HISS and r²SCAN"}, "the_electron's_capture_is": {"inverted": "HSE06, DD-r²SCAN and HISS", "not inverted": "r²SCAN"}, "the_hole's_capture_is": {"inverted": "HSE06, DD-r²SCAN, HISS and r²SCAN"}, "range_of_λ_among_the_hybrids_as_percent_of_its_mean": 9}, "atoms_in_HSE06": {"orbital_that_takes_the_carrier": "By Löwdin's projections at x = 0.5 and one k-point, which can make like atoms differ, it has 41% on Sb1 (mostly p), 22% on N3 (mostly p) and 18% on Si3 (mostly p), and 1% on the half of the atoms that is furthest from the defect.", "bonds_and_near_distances_that_change_most_Å_from_-2_to_-3": ["N3–Sb1 2.194 → 2.630", "N1–Sb1 2.085 → 2.156", "Si3–Sb1 2.572 → 2.501", "N2–Sb1 2.117 → 2.170", "Si1–O1 1.829 → 1.780", "Si4–N3 1.687 → 1.641"], "columns": "atom | place at x = 0, in Å from the defect's middle | move to x = 1, in Å | moments at x = 0 and 1, in μB | Bader charges likewise", "nearest_atoms": ["Sb1 | -0.48 0.32 -0.93 | 0.07 0.10 0.03 | 0.36 0.00 | 1.63 1.32", "O1 | 0.48 -0.32 0.93 | 0.04 -0.02 0.03 | 0.02 0.00 | -1.59 -1.60", "Si1 | 1.80 -1.48 1.43 | 0.00 -0.01 -0.01 | 0.01 0.00 | 3.23 3.23", "Si2 | -0.86 -1.46 1.42 | 0.01 0.03 -0.02 | 0.00 0.00 | 3.23 3.22", "N1 | -1.34 -1.46 -0.26 | 0.03 0.03 -0.01 | 0.00 0.00 | -2.15 -2.17", "N2 | -1.41 -0.06 -2.79 | 0.07 0.02 -0.01 | 0.01 0.00 | -2.21 -2.23", "N3 | -2.25 1.35 -0.14 | -0.47 0.06 0.02 | 0.17 0.00 | -2.18 -2.31", "Si3 | 2.07 -0.03 -1.02 | -0.02 -0.03 -0.02 | 0.20 0.00 | 2.51 2.28", "Si4 | -2.47 2.82 -0.94 | -0.12 0.01 0.01 | 0.02 0.00 | 3.23 3.22", "O2 | -4.06 0.89 1.83 | -0.06 -0.04 0.23 | 0.01 0.00 | -1.70 -1.69", "O3 | -4.03 3.26 -0.79 | -0.07 0.24 -0.15 | 0.01 0.00 | -1.70 -1.69"]}, "curves_in_HSE06": {"columns": "x | Q in u½Å | the cell's energy in eV above its own minimum, of Sb_Si(-2) | of Sb_Si(-3). Brackets mark a point that the curve leaves out, as one charge's electrons are changing their state there or before it, and a dash one that wasn't obtained.", "points": ["-1.17 | -3.64 | 2.628 | (5.528)", "-0.90 | -2.81 | 1.433 | 4.107", "-0.63 | -1.95 | 0.634 | 2.922", "-0.35 | -1.08 | 0.175 | 1.943", "0.00 | 0.00 | 0.000 | 1.043", "0.25 | 0.78 | 0.075 | 0.578", "0.50 | 1.55 | 0.282 | 0.255", "0.75 | 2.33 | 0.596 | 0.064", "1.00 | 3.10 | 1.006 | 0.000", "1.37 | 4.25 | 1.786 | 0.145", "1.75 | 5.43 | 2.818 | 0.619", "2.11 | 6.54 | 4.057 | 1.428", "2.46 | 7.63 | 5.562 | 2.632"]}, "host_crystal": {"primitive_cell_Å": ["0.0000 0.0000 4.8559", "4.4423 2.7505 0.0000", "-4.4423 2.7505 0.0000"], "supercell_matrix": [[-2, 2, 1], [-2, -2, -1], [0, -2, 1]], "nearest_image_Å": 13.5, "means_over_directions_in_r²SCAN": {"optical_permittivity": 3.21, "static_permittivity": 5.98, "mean_longitudinal_optical_phonon_meV": 130}, "masses_of_one_band_and_valley_in_HSE06": {"electron": {"density_of_states": 0.46, "harmonic_mean": 0.46}, "hole": {"density_of_states": 2.3, "harmonic_mean": 2.3}}}, "notes_on_the_results": {"notes_with_values_in_HSE06_unless_they_name_another_method": ["This Sb_Si(-2) lies 0.26 eV above the lowest that was found at that charge, and so is metastable. The level between the two charges' lowest states is at 5.46 eV from the valence band's edge.", "Sb_Si(-2) is never the lowest charge (a negative U), by at least 0.17 eV: -1 and -3 are equal at 5.64 eV from the valence band's edge.", "The search for starts, in HSE06 or r²SCAN, met a state well under its own lowest Sb_Si(-2), at this charge or another, in which the host had rearranged further or another defect had formed. That state wasn't taken as a start."]}, "run_times": ["HSE06 relaxation and search for lower electronic states in our DFT code, 4 runs (160 atoms): 19 to 24 s each on one H100.", "HSE06 in our DFT code: both charges' relaxations, the points of both curves, and the searches for lower electronic states (160 atoms): 138 s on one H100.", "HSE06 relaxation of the perfect supercell, and band edges in the primitive cell, in our DFT code (160 atoms): 15 s on one H200.", "HSE06 electron–phonon couplings with the band edges in our DFT code (160 atoms): 115 s on one H100.", "DD-r²SCAN in our DFT code: both charges' relaxations, the points of both curves, and the searches for lower electronic states (160 atoms): 209 s on one H100.", "DD-r²SCAN relaxation of the perfect supercell, and band edges in the primitive cell, in our DFT code (160 atoms): 26 s on one H200.", "HISS in our DFT code: both charges' relaxations, the points of both curves, and the searches for lower electronic states (160 atoms): 202 s on one H100.", "HISS relaxation of the perfect supercell, and band edges in the primitive cell, in our DFT code (160 atoms): 36 s on one H200.", "r²SCAN in our DFT code: both charges' relaxations, the points of both curves, and the searches for lower electronic states (160 atoms): 746 s on 32 vCPUs (AMD EPYC 9755).", "r²SCAN relaxation of the perfect supercell, and band edges in the primitive cell, in our DFT code (160 atoms): 18 s on 32 vCPUs (AMD EPYC)."]}